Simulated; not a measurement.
{"material": "amorphous SiO₂/largely crystalline HfO₂ with an oxide layer of La, at 10.9×10¹⁴ cations/cm²", "family": "thinner and thicker dipole layers between amorphous silica and largely crystalline hafnia", "design": {"dopant": "La", "codopant": null, "share": 50, "cations": 12}, "added_cations_1e14_per_cm2": {"La": 10.88}, "method": "Learned potentials made this structure. NEP89 quenched the two films, and PET-MAD relaxed them, and then, with every mass set to 25 u, melted the middle of the stack at 5000 K, held it at 3200 K for 4.5 ps, cooled it to 1400 K in 9 ps and then to 100 K, and relaxed it. r²SCAN at 500 eV (PAW, Γ point, dipole correction) then relaxed it for up to 12 steps, towards 0.12 eV/Å. Atoms tagged 0 stayed where the potentials put them, and those tagged 2 moved as one body. The undoped stacks' and crystalline oxides' values were calculated beforehand in the DFT code, with the same PAW files. A threshold shift is the vacuum step of a blank, which is the same stack with a layer of HfO₂, less this stack's. The blank's layer has as many cations as this one. What HSE06 adds to the blank is taken from a blank with eight. No cell was tested for whether bonds still join the silica to the hafnia.", "check_against_measurements": "At this dose the method failed its check. With La, Al and Y, mean shifts from the blank were 0.37 V off, where predicting no shift gives 0.29, though the three came out in the measured order. From the stack with no layer, which wasn't the check's zero, they were 0.20 V off. The measured values were interpolated or scaled from other doses, and the other elements and quantities are unchecked at this one. Measured with La alone, in other stacks: −55 mV for each 10¹⁴/cm² (Suarez-Segovia et al., IEEE Electron Device Letters), and −0.35 V from a cap of unknown dose (Sato et al., VLSI Symposium 2008).", "limits": "There is no silicon channel, gate metal or fixed charge, and the layer was put at the interface by hand. The potentials have no explicit long-range electrostatics. PET-MAD's energies favour large dipoles more than r²SCAN's do, so it probably exaggerates differences between layers. The slab's free faces can set its gap. The melt's height is fixed by an assumed volume for each oxide, which the added thickness mostly repeats.", "note": "This is one small glass. Its step scatters from glass to glass by 0.6 to 1.2 V, depending on the layer, so only the mean of many is a prediction. A state's shares are as the DFT code divides it among the atoms, and another division would give other shares.", "zero_of_the_shifts": "The blank only adds HfO₂ to HfO₂, which should shift nothing, yet its vacuum step lies 0.41 ± 0.05 V from that of the stack with no layer, for an unknown cause. So the zero of these shifts is unsure by about that much, and those from the blank were mostly more negative than the measured ones.", "threshold_shift_of_all_cells_V": {"mean": -0.911, "standard_error": 0.063, "cells": 128, "mean_from_the_stack_with_no_layer": -0.501}, "r2SCAN": {"vacuum_step_hafnia_less_silica_eV": -0.184, "slab_gap_eV": 3.795, "highest_filled_state_shares": {"O": 0.95, "Si": 0.0, "Hf": 0.04, "La": 0.0}, "lowest_empty_state_shares": {"O": 0.18, "Si": 0.02, "Hf": 0.0, "La": 0.8}, "threshold_shift_V": -0.846, "largest_force_left_eV_per_angstrom": 0.111, "dopants": {"La": {"effective_coordination_number": 5.04, "oxygen_bond_angstrom": 2.412, "share_of_its_oxygens_on_Si": 0.47, "share_of_its_oxygens_on_Hf": 0.39}}, "Si_O_Si_bridges": 41, "oxygens_on_one_Si": 14, "O_O_bonds": 0}, "structure_from_the_learned_potentials": {"cell_angstrom": [10.5, 10.5, 31.0], "elements": "O Si O Si O O Si Si O Si O Si O O O O Si O O O O Si Si O O O Si O O O O O Si O O O O Si O O O O Si O O Si Si Si O O O Si O O Si O O O O O O Si Si O O O O O Si Si Si Si O Hf O O Hf O O O Hf Hf O O O Hf O Hf O Hf O O Hf O O O O Hf O O O O O Hf Hf O O Hf Hf O O Hf Hf O Hf O O Hf O O O O O O O O Hf O Hf O Hf O O O O O O Hf O O O Hf Hf Hf La La O O La O O O La La La La O O O O O O O O La La O La La O O La O O", "tags": "001110000111110001010111100110010101011101101011111100110110000000000011112222222112121111212222121111112121222222222121111222211122121211112111111111111111111111111111111111", "positions_angstrom": [[10.264, 2.8, 5.445], [2.263, 7.018, 6.989], [1.022, 6.23, 15.886], [7.633, 0.567, 12.109], [4.604, 5.635, 12.373], [3.798, 2.827, 8.234], [10.419, 5.594, 7.485], [8.931, 3.667, 5.954], [3.517, 6.931, 5.986], [4.083, 9.197, 16.722], [3.688, 3.765, 10.791], [3.893, 2.444, 9.83], [9.02, 5.272, 14.476], [4.911, 9.915, 10.737], [2.628, 7.058, 8.57], [5.298, 7.05, 7.81], [6.586, 6.3, 8.402], [8.752, 10.015, 12.667], [7.691, 7.498, 8.467], [8.864, 6.513, 10.612], [1.378, 5.684, 6.806], [10.366, 9.967, 12.874], [5.062, 7.169, 11.98], [9.07, 2.626, 9.946], [0.601, 10.374, 11.395], [4.754, 1.205, 6.293], [3.985, 2.627, 6.63], [7.339, 0.243, 10.54], [0.386, 0.69, 13.858], [5.816, 10.239, 8.264], [1.142, 0.468, 6.075], [4.381, 7.407, 10.517], [9.658, 3.0, 8.515], [8.95, 7.2, 16.914], [2.437, 2.69, 6.082], [7.761, 4.404, 11.693], [10.167, 6.987, 8.261], [7.445, 5.875, 11.094], [2.93, 1.327, 10.47], [6.379, 0.605, 13.122], [7.506, 3.908, 5.168], [1.976, 8.562, 10.54], [5.87, 0.301, 9.81], [3.308, 9.922, 7.385], [10.302, 3.943, 12.024], [5.055, 7.336, 6.223], [0.697, 9.486, 10.0], [9.077, 7.495, 9.317], [6.453, 5.627, 9.849], [8.367, 2.046, 12.294], [9.713, 8.837, 9.926], [3.221, 4.871, 11.874], [1.452, 8.335, 6.481], [1.031, 9.946, 8.482], [2.832, 7.216, 10.124], [5.437, 1.878, 9.927], [5.306, 8.948, 5.999], [2.283, 5.986, 11.038], [5.463, 8.432, 16.17], [5.923, 6.235, 5.357], [10.247, 4.506, 8.667], [1.723, 9.815, 7.06], [6.281, 4.722, 5.929], [6.855, 5.044, 7.418], [4.933, 3.802, 6.001], [8.547, 2.899, 7.336], [9.44, 5.187, 6.264], [0.447, 2.175, 7.93], [0.943, 2.064, 6.36], [4.836, 10.209, 6.958], [10.255, 1.266, 15.291], [9.015, 3.278, 11.429], [9.165, 0.069, 15.738], [0.573, 9.192, 20.356], [0.595, 6.345, 25.769], [0.59, 8.786, 25.831], [9.345, 2.398, 25.408], [2.341, 6.394, 23.81], [4.091, 6.344, 25.768], [2.342, 1.146, 23.826], [2.341, 7.64, 25.4], [4.101, 3.864, 20.381], [5.926, 2.765, 19.991], [9.341, 9.119, 24.017], [5.928, 7.966, 20.013], [5.844, 2.398, 25.408], [4.029, 10.473, 22.154], [5.875, 1.425, 21.689], [4.023, 9.347, 18.333], [2.34, 6.619, 21.708], [5.839, 6.398, 23.81], [4.093, 7.756, 21.815], [0.594, 4.981, 24.292], [2.342, 3.864, 24.011], [7.593, 8.787, 25.832], [0.592, 3.543, 25.827], [7.585, 0.039, 22.177], [9.342, 7.642, 25.401], [5.85, 4.876, 15.131], [7.527, 5.242, 22.077], [7.55, 7.772, 21.945], [5.742, 5.263, 20.097], [2.185, 2.62, 20.1], [9.337, 6.688, 21.7], [4.092, 10.233, 24.308], [0.532, 2.552, 21.932], [9.345, 6.394, 23.814], [0.561, 4.011, 20.36], [7.593, 10.234, 24.311], [5.844, 3.869, 24.013], [7.594, 1.101, 25.785], [2.343, 2.396, 25.409], [0.592, 10.233, 24.309], [9.346, 3.864, 24.009], [7.596, 4.981, 24.29], [0.596, 1.099, 25.785], [4.09, 8.785, 25.829], [9.337, 1.485, 21.748], [4.093, 1.099, 25.784], [7.624, 2.578, 21.842], [2.461, 5.23, 20.207], [9.344, 2.726, 19.901], [9.312, 0.088, 20.287], [5.843, 9.123, 24.021], [7.596, 3.543, 25.823], [5.843, 1.15, 23.826], [5.842, 7.641, 25.4], [4.09, 2.483, 21.837], [7.57, 9.275, 20.509], [7.614, 9.578, 18.353], [4.092, 4.98, 24.292], [2.341, 9.119, 24.018], [9.356, 5.285, 20.263], [9.343, 1.145, 23.828], [0.61, 7.763, 21.893], [7.59, 6.346, 25.763], [7.634, 4.646, 18.224], [2.284, 1.343, 21.73], [0.651, 5.241, 22.104], [5.801, 10.495, 20.302], [4.092, 3.542, 25.825], [7.609, 4.071, 20.321], [4.128, 9.239, 20.408], [5.823, 6.585, 21.668], [6.873, 7.307, 17.868], [7.518, 3.603, 14.221], [2.462, 4.656, 13.26], [4.118, 5.214, 22.149], [0.337, 5.807, 13.364], [2.263, 7.9, 19.975], [6.697, 6.991, 12.01], [9.527, 2.693, 15.285], [2.623, 1.279, 18.064], [0.217, 8.499, 16.176], [9.136, 0.788, 18.128], [3.328, 10.3, 12.067], [4.485, 5.988, 17.235], [0.342, 8.554, 13.481], [0.778, 4.491, 18.357], [2.395, 0.019, 20.147], [6.785, 2.113, 16.027], [9.297, 8.071, 20.147], [0.63, 10.478, 22.098], [0.851, 1.27, 16.498], [2.4, 6.243, 18.052], [5.701, 3.812, 17.29], [3.772, 3.34, 18.335], [6.598, 0.028, 15.403], [9.655, 4.934, 16.812], [0.414, 9.65, 18.311], [4.468, 8.162, 13.086], [4.195, 6.411, 14.972], [4.206, 0.235, 16.177], [2.817, 8.31, 16.217]]}, "structure_after_r2SCAN": {"cell_angstrom": [10.5, 10.5, 31.0], "elements": "O Si O Si O O Si Si O Si O Si O O O O Si O O O O Si Si O O O Si O O O O O Si O O O O Si O O O O Si O O Si Si Si O O O Si O O Si O O O O O O Si Si O O O O O Si Si Si Si O Hf O O Hf O O O Hf Hf O O O Hf O Hf O Hf O O Hf O O O O Hf O O O O O Hf Hf O O Hf Hf O O Hf Hf O Hf O O Hf O O O O O O O O Hf O Hf O Hf O O O O O O Hf O O O Hf Hf Hf La La O O La O O O La La La La O O O O O O O O La La O La La O O La O O", "tags": "001110000111110001010111100110010101011101101011111100110110000000000011112222222112121111212222121111112121222222222121111222211122121211112111111111111111111111111111111111", "positions_angstrom": [[10.264, 2.8, 5.445], [2.263, 7.018, 6.989], [0.644, 5.865, 15.756], [7.631, 0.504, 12.046], [4.574, 5.596, 12.298], [3.798, 2.827, 8.234], [10.419, 5.594, 7.485], [8.931, 3.667, 5.954], [3.517, 6.931, 5.986], [3.643, 8.977, 16.471], [3.627, 3.721, 10.788], [3.854, 2.412, 9.826], [8.734, 4.933, 14.247], [4.883, 9.902, 10.743], [2.628, 7.058, 8.57], [5.298, 7.05, 7.81], [6.586, 6.3, 8.402], [8.656, 9.846, 12.538], [7.691, 7.498, 8.467], [8.857, 6.459, 10.593], [1.378, 5.684, 6.806], [10.26, 9.79, 12.799], [5.076, 7.129, 11.954], [9.039, 2.562, 9.899], [0.569, 10.309, 11.399], [4.754, 1.205, 6.293], [3.985, 2.627, 6.63], [7.314, 0.219, 10.481], [0.213, 0.506, 13.809], [5.816, 10.239, 8.264], [1.142, 0.468, 6.075], [4.4, 7.393, 10.493], [9.658, 3.0, 8.515], [8.518, 6.899, 16.674], [2.437, 2.69, 6.082], [7.77, 4.297, 11.621], [10.167, 6.987, 8.261], [7.45, 5.791, 11.083], [2.892, 1.279, 10.43], [6.383, 0.66, 13.061], [7.506, 3.908, 5.168], [1.982, 8.55, 10.529], [5.831, 0.29, 9.812], [3.308, 9.922, 7.385], [10.374, 3.851, 11.871], [5.055, 7.336, 6.223], [0.698, 9.462, 9.993], [9.072, 7.471, 9.325], [6.448, 5.601, 9.833], [8.445, 1.93, 12.237], [9.714, 8.811, 9.917], [3.164, 4.856, 11.832], [1.452, 8.335, 6.481], [1.031, 9.946, 8.482], [2.845, 7.218, 10.12], [5.399, 1.863, 9.938], [5.306, 8.948, 5.999], [2.271, 5.979, 10.992], [5.064, 8.176, 16.091], [5.923, 6.235, 5.357], [10.247, 4.506, 8.667], [1.723, 9.815, 7.06], [6.281, 4.722, 5.929], [6.855, 5.044, 7.418], [4.933, 3.802, 6.001], [8.547, 2.899, 7.336], [9.44, 5.187, 6.264], [0.447, 2.175, 7.93], [0.943, 2.064, 6.36], [4.836, 10.209, 6.958], [9.93, 1.0, 15.173], [9.043, 3.195, 11.393], [8.87, -0.242, 15.523], [0.05, 8.912, 20.092], [0.064, 6.059, 25.518], [0.059, 8.501, 25.58], [8.813, 2.113, 25.157], [1.809, 6.108, 23.559], [3.559, 6.058, 25.516], [1.81, 0.861, 23.575], [1.81, 7.354, 25.148], [3.589, 3.61, 20.209], [5.376, 2.485, 19.734], [8.81, 8.833, 23.766], [5.376, 7.706, 19.744], [5.312, 2.113, 25.157], [3.501, 10.179, 21.89], [5.35, 1.14, 21.45], [3.505, 9.37, 18.048], [1.81, 6.364, 21.457], [5.307, 6.112, 23.559], [3.566, 7.486, 21.562], [0.063, 4.696, 24.041], [1.81, 3.579, 23.76], [7.061, 8.501, 25.582], [0.061, 3.258, 25.576], [7.065, -0.24, 21.921], [8.81, 7.357, 25.15], [5.491, 4.429, 14.948], [7.017, 4.974, 21.84], [7.016, 7.506, 21.675], [5.248, 4.992, 19.885], [1.722, 2.344, 19.899], [8.81, 6.405, 21.448], [3.561, 9.948, 24.058], [0.007, 2.262, 21.689], [8.813, 6.109, 23.563], [0.042, 3.717, 20.155], [7.062, 9.949, 24.06], [5.312, 3.584, 23.762], [7.062, 0.816, 25.534], [1.811, 2.111, 25.158], [0.061, 9.948, 24.058], [8.814, 3.579, 23.758], [7.064, 4.695, 24.039], [0.064, 0.814, 25.534], [3.559, 8.499, 25.578], [8.81, 1.185, 21.504], [3.562, 0.813, 25.533], [7.089, 2.297, 21.602], [1.908, 4.933, 20.022], [8.809, 2.429, 19.673], [8.79, -0.21, 20.042], [5.312, 8.837, 23.77], [7.064, 3.258, 25.572], [5.311, 0.865, 23.575], [5.31, 7.355, 25.148], [3.581, 2.199, 21.634], [7.046, 9.014, 20.241], [7.111, 9.35, 18.08], [3.56, 4.695, 24.041], [1.81, 8.834, 23.767], [8.838, 4.988, 20.022], [8.812, 0.86, 23.577], [0.088, 7.487, 21.617], [7.059, 6.061, 25.512], [7.138, 4.364, 18.01], [1.764, 1.048, 21.5], [0.106, 4.973, 21.871], [5.281, 10.226, 20.056], [3.56, 3.256, 25.574], [7.092, 3.792, 20.114], [3.589, 8.968, 20.142], [5.298, 6.333, 21.429], [6.445, 6.93, 17.71], [7.168, 3.215, 14.067], [2.43, 4.68, 13.242], [3.598, 4.942, 21.901], [0.118, 5.636, 13.349], [1.783, 7.615, 19.684], [6.703, 6.904, 12.011], [9.155, 2.398, 15.181], [2.165, 1.058, 17.891], [-0.174, 8.213, 16.093], [8.594, 0.582, 17.892], [3.313, 10.312, 12.116], [4.24, 5.692, 17.02], [0.182, 8.354, 13.371], [0.29, 4.088, 18.146], [1.848, -0.263, 19.919], [6.525, 1.69, 16.038], [8.758, 7.764, 19.874], [0.09, 10.196, 21.853], [0.46, 1.042, 16.419], [2.051, 5.682, 17.796], [5.251, 3.424, 17.124], [3.203, 3.303, 18.11], [6.281, -0.35, 15.277], [9.194, 4.63, 16.619], [-0.096, 9.396, 18.088], [4.495, 8.121, 13.065], [3.965, 6.161, 14.813], [3.785, -0.089, 15.694], [2.437, 7.97, 16.048]]}, "run_times": ["melt and quench of 2 cells with the learned potential PET-MAD, 64 runs (174 atoms): 2,395 to 6,739 s each on 4 vCPUs (AMD EPYC, Intel Xeon).", "r²SCAN relaxation, 128 runs (174 atoms): 139 to 1,175 s each on 16 vCPUs (AMD EPYC, Intel Xeon).", "HSE06 single point, 4 runs (174 atoms): 492 to 1,382 s each on 16 vCPUs (AMD EPYC, Intel Xeon)."]}